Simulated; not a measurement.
{"formula": "Ba2CaTeO6", "space_group": "Fm-3m", "property": "surface energy and band edges", "of": {"face": "(1 0 0)", "terminations": ["O, with 2 Ba at 0.17 Å beneath it as cut", "CaTeO4, with O at 1.93 Å beneath it as cut"]}, "method": {"name": "r²SCAN on a slab, with HSE06 for the band edges that are marked so", "program": "dft", "known_error": "In our tests on ten faces, ionisation energies were on average 0.4 eV off in HSE06 and 0.8 in r²SCAN, and up to 1.1 and 1.7 too low (MgO), and seven faces' affinities 0.3 and 0.4 eV off on average, and up to 0.9 and 1.2; the surface energy is untested."}, "notes": ["The band edges are the crystal's own, and leave out the face's states in the gap, which either side may hold.", "The cut breaks 22.6 Ba–O (2.98 Å), 2.8 Ca–O (2.27 Å) and 2.8 Te–O (1.93 Å) bonds per nm², for the two new faces together.", "The slab's two sides differ, so its energy and stress are their means, and any pair of numbers is in the order of the terminations.", "The slab is bare and stoichiometric. A learned potential (PET-OMat) chose its cut and starting positions, from which r²SCAN relaxed it, with its middle held. A reconstruction may have been missed.", "The values leave out spin–orbit coupling.", "The remaining notes are on the crystal's structure and ground state.", "The gap in r²SCAN is typically 20 to 30% too narrow, by our tests."], "structure": {"cell": {"a": 8.409}, "sites": [["Ba", "8c", 0.25, 0.25, 0.25], ["Ca", "4a", 0, 0, 0], ["Te", "4b", 0.5, 0.5, 0.5], ["O", "24e", 0.2705, 0, 0]], "relaxed_in": "r²SCAN", "starting_structure": "a calculated one from the Materials Project", "slab": {"atoms": 50, "thickness_A": 21.0, "surface_cell": {"a": 5.95, "b": 5.95, "gamma": 90.0}}}, "values": {"mean_surface_energy_J_per_m2": 1.17, "ionisation_energy_eV": [4.68, 5.62], "electron_affinity_eV": [0.51, 1.44], "ionisation_energy_hse06_eV": [5.41, 6.32], "electron_affinity_hse06_eV": [0.18, 1.09], "filled_surface_states_above_valence_top_eV": 1.13, "empty_surface_states_below_conduction_bottom_eV": 1.7, "mean_tensile_surface_stress_averaged_over_directions_N_per_m": 1.4, "outer_atoms_move_out_from_slab_middle_A": [{"O": 0.01}, {"Te": -0.19, "Ca": 0.1, "O": -0.05}]}, "ground_state": {"method": "r²SCAN", "program": "dft", "energy_above_hull_meV_per_atom": 0, "magnetic_order": "none"}, "run_times": {"this_property": ["The learned potential PET-OMat, first guess at the structure, which DFT may not use (10 atoms): 10 s on 4 vCPUs (AMD EPYC).", "The learned potential PET-OMat, screening and relaxations of candidate slabs, 3 runs (at most 128 atoms): from 73 s (1 face) to 3.9 min (7 faces) on 16 vCPUs, summing to 7.0 min.", "r²SCAN single point, 6 runs (cell with vacuum): from 16 s (50 atoms, 16 k-points) to 53 s (100 atoms, 8 k-points) on 16 vCPUs, summing to 2.7 min.", "r²SCAN single point, 7 runs: from 8 s (10 atoms, 108 k-points) to 52 s (40 atoms, 12 k-points, cell with vacuum) on 4 vCPUs (AMD EPYC), summing to 2.9 min.", "r²SCAN relaxation in a fixed cell, 6 runs (cell with vacuum): from 11 s (30 atoms, 9 k-points, 5 steps) to 55 s (100 atoms, 6 k-points, 6 steps) on 16 vCPUs (AMD EPYC), summing to 2.8 min.", "r²SCAN single point with band energies, 3 runs (cell with vacuum): from 49 s (50 atoms, 16 k-points, bands at 17 k-points) to 1.9 min (100 atoms, 8 k-points, bands at 18 k-points) on 16 vCPUs (AMD EPYC), summing to 3.6 min.", "r²SCAN single point with band energies (10 atoms, 4×4×4 k-mesh, bands at 1 k-point): 7 s on 4 vCPUs (AMD EPYC).", "HSE06 single point with band energies (10 atoms, 4×4×4 k-mesh, bands at 1 k-point): 12 s on 16 vCPUs (Intel Xeon 6975P-C).", "HSE06 single point, 3 runs (cell with vacuum): from 3.3 min (30 atoms, 9 k-points) to 34 min (60 atoms, 6 k-points) on 16 vCPUs (AMD EPYC), summing to 46 min.", "Together these used 17 vCPU-hours.", "These runs were for 3 cuts of its faces together."]}}